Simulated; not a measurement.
{"formula": "Fe2O(CO3)2", "space_group": "C2/c", "property": "effective masses", "method": {"name": "r²SCAN+U+rVV10 without spin–orbit coupling or phonons, as the bare bands' conductivity masses, averaged over each edge's carriers at 300 K", "program": "The DFT code and BoltzTraP2 26.3.1"}, "notes": ["A carrier's mass is the harmonic mean over directions.", "The distance to the next band is the least at one k-point, among the states within 0.1 eV of the edge.", "The moments are held in their order, which a real crystal may have lost at 300 K. Another order, even of nearly the same energy, can halve or double a heavy mass.", "Values are capped at 50 mₑ. A heavier mass is only rough, and the interpolation's noise can make it far too light.", "These masses can depend strongly on the U, and with the same U two codes differed by a quarter in one of our tests. Real carriers in such a crystal may hop as small polarons, which are left out.", "Coordinates of k are in the reciprocal axes of the conventional cell.", "The remaining notes are on the crystal's structure and ground state.", "In our tests on oxides, the gap in r²SCAN with a U missed measured ones by 0.5 eV on average, and was about as often too wide as too narrow.", "r²SCAN+U+rVV10 can choose the wrong magnetic order, or give one to a crystal that really has none."], "caution": "Some of these results are doubtful; see the notes after them.", "structure": {"cell": {"a": 4.855, "b": 8.63, "c": 12.903, "beta": 92.27}, "sites": [["Fe", "8f", 0.05, 0.0862, 0.3822], ["C", "8f", 0.0665, 0.2386, 0.9052], ["O", "4e", 0, 0.0318, 0.25], ["O", "8f", 0.0592, 0.3649, 0.6122], ["O", "8f", 0.0603, 0.1174, 0.5592], ["O", "8f", 0.1758, 0.2731, 0.1093]], "relaxed_in": "r²SCAN+U+rVV10 (U = 2.5 eV on Fe)", "starting_structure": "a calculated one from the Alexandria database"}, "values": {"electron_mass_mₑ": 19, "electron_masses_by_direction_mₑ": {"along a": 9.0, "along b": 21, "normal to the ab plane": "over 50"}, "electron_density_of_states_mass_mₑ": 21, "effective_density_of_conduction_states_at_300_K_per_cm3": 2.5e+21, "conduction_bottom_at": "zone-boundary point k = (0.5, 0.5, 0)", "distance_to_the_next_conduction_band_of_its_spin_eV": 0.0, "hole_mass_mₑ": 6.7, "hole_masses_by_direction_mₑ": {"at 3° from c": 3.0, "along b": 13, "at 3° from the normal to the bc plane": 26}, "hole_density_of_states_mass_mₑ": 13, "effective_density_of_valence_states_at_300_K_per_cm3": 1.2e+21, "valence_top_at": "near k = (0.21, 0, 0.02)", "distance_to_the_next_valence_band_of_its_spin_eV": 0.04}, "ground_state": {"method": "r²SCAN+U+rVV10", "program": "dft", "energy_above_hull_meV_per_atom": 85, "magnetic_order": "antiferromagnetic"}, "notes_on_the_results": {"notes": ["Electrons, whose edge lies at the zone-boundary point k = (0.5, 0.5, 0): 8.96 mₑ along a, 20.6 along b and 950 normal to the ab plane, with a harmonic mean of 18.6. Their density-of-states mass, with all bands and valleys, is 21.5 mₑ. At the edge's own wavevector, the next band of its spin lies 0.03 eV higher. Among the states within 0.1 eV of the edge, that vertical distance falls to zero.", "HSE06 puts the conduction bottom near k = (0.4, 0.8, −0.5), so the electrons' masses may differ from these.", "The interpolation failed our checks on a uniform k-mesh of 243 points, so these masses are from one of 576, with any finer points near the band edges.", "The remaining notes are on the crystal's structure and ground state.", "The crystal's relaxation began in space group P-1 with 22 atoms in the primitive cell, and ended within 0.03 Å of the higher symmetry of space group C2/c.", "The crystal's strongest bonds, judged by their lengths, formed layers before its relaxation, and now form a three-dimensional network.", "A non-collinear magnetic order, of which none was calculated, is likely to be lower."], "on_the_method": {"known_error": "We have no test on magnets or on bands as narrow as its electrons' and holes', whose masses depend strongly on the functional and the U, and whose real carriers often hop as small polarons."}}, "run_times": {"this_property": ["r²SCAN+U+rVV10 single point with band energies, 14 runs (22 atoms, 192 k-points, spin-polarised): from 36 s (bands at 1 k-point) to 5.2 min (bands at 320 k-points) on 16 vCPUs, summing to 31 min.", "BoltzTraP2, band interpolation and Boltzmann transport (22 atoms, 22 bands, 648 irreducible k-points): 13 s on 4 vCPUs (AMD EPYC).", "BoltzTraP2, band interpolation and Boltzmann transport (22 atoms, 22 bands, 1,827 irreducible k-points): 44 s on 32 vCPUs (Intel Xeon).", "Together these used 8.6 vCPU-hours."]}}